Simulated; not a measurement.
{"formula": "GaAs", "space_group": "F-43m", "property": "point defect", "of": {"defect": "interstitial Mn"}, "method": {"name": "HSE06 supercell at one k-point, with the atoms relaxed from where r²SCAN left them after a search in PBEsol, and corrected for its size, with r²SCAN's changes of energy in a larger supercell of 128 atoms", "program": "VASP 6.6.1, with our DFT code for the band gap and the permittivities, and pydefect 0.10.1 for the correction", "known_error": "Twelve levels of V to Ni in five semiconductors, none an oxide or halide, lay 0.2 eV too near the valence band on average and up to 0.75; those tests had no larger supercell and no relaxation in the hybrid. This method failed a later check on impurities of many sorts, though it would have passed without the cases in Ge. It missed 11 of 52 measured levels, and we allowed at most a fifth. With each missed one put at a band edge, it was off by 17% of the gap on average, and a guess of mid-gap by 24%. That leaves out 54 more, which it hadn't settled or hadn't been run for. Of the 33 in hosts other than Ge it missed 2, and was off by 9%, against that guess's 24%."}, "notes": ["Where Mn has a partly filled d or f shell, its levels are less sure, since its starting structures and spins come from semilocal functionals, and a hybrid too can misplace such a shell.", "Only its likeliest places were calculated, so a lower one may have been missed. Only the nearest neighbours are listed, so longer bonds may be left out."], "caution": "Some of these results are doubtful; see the notes after them.", "values": {"host_band_gap_eV": 1.35, "further_charges_may_be_stable": true}, "structure": {"cell": {"a": 5.666}, "sites": [["Ga", "4a", 0, 0, 0], ["As", "4c", 0.25, 0.25, 0.25]], "relaxed_in": "r²SCAN", "starting_structure": "a measured one from the Crystallography Open Database"}, "ground_state": {"method": "r²SCAN", "program": "our DFT code", "energy_above_hull_meV_per_atom": 0, "magnetic_order": "none"}, "notes_on_the_results": {"notes": ["Charges from +5 to −3 were calculated, in a supercell of 54 atoms whose images lie 12.0 Å apart. There, at one mean-value k-point, away from Γ, VASP relaxed 51 defect structures with PBEsol, and then, with r²SCAN, the best at each charge that the defect held. A relaxation stops, often at its first step in the second functional, once it is predicted to gain under 4 meV more in the first or 8 meV in the second, and that gain is counted. One that runs out of steps may have up to 50 meV left. The size correction (after Kumagai and Oba) uses a static permittivity of 13.6.", "VASP then relaxed the perfect cell and twelve of the defect's structures in HSE06, on the same lattice. The perfect cell's atoms hardly moved. The valence-band top is the perfect cell's highest level, moved by r²SCAN's step from its k-point to the true top, and the gap of 1.4 eV is HSE06's by our DFT code.", "With r²SCAN, VASP also relaxed the states that are stable or nearly so in a larger supercell, of 128 atoms whose images lie 16.0 Å apart, and corrected them likewise. That changed their energies by −0.04 eV at +2, −0.01 eV at +1 and +0.02 eV at 0. HSE06 wasn't run in that cell, and its energies at those charges are given the same changes.", "As the Fermi level rises through the gap, the defect's charge goes from +2 to +1, then 0. (+2/+1) lies 1.30 eV above the valence-band top and 0.05 eV below the conduction-band bottom. (+1/0) isn't settled: at a charge of 0, a further electron may well be held like the one before it, but this method can't show by how much. It isn't known whether the defect can turn negative.", "Counting from the valence-band top, the study from r²SCAN's energies, in the same gap, has (+2/+1) at 1.05 eV; (+1/0) not settled.", "At a charge of +2, with five unpaired electrons and 94% of the atoms' spin on one Mn, it has 4 As at 2.51 to 2.53 Å and 6 Ga at 2.93 Å. At a charge of +1, with four unpaired electrons and 95% of the atoms' spin on one Mn, it has 4 Ga at 2.54 to 2.65 Å and 6 As at 2.81 to 2.89 Å.", "In HSE06 some of the charge is in a band at a charge of +4 and +3, so those are left out.", "The defect's own relaxation in HSE06 gained 0.05 eV at +5, 0.00 eV at +2, 0.01 eV at +1, 0.01 eV at 0, 0.04 eV at −1, 0.09 eV at −2 and 0.05 eV at −3.", "These further numbers aren't settled. By HSE06's own states, at +5, +4, +3, +2, +1, 0, −1, −2 and −3, (+1/0) lies 0.47 eV inside the conduction band.", "The functionals r²SCAN and HSE06 agree that this defect can turn positive (a donor level), and that it is stable at a charge of +2, +1 and 0. A level counts here however deep it is, and needn't dope the crystal. Further charges may be stable in each. The defect has no settled list of charges in DD-RSH-CAM. The one level that can be compared is (+2/+1): r²SCAN and HSE06 put it 77% and 96% of the way up their gaps, and differ by 19% of the gap. Levels that aren't settled in r²SCAN, HSE06 or DD-RSH-CAM are left out of this comparison, and the functionals may differ more on those. These results aren't independent: each hybrid starts from r²SCAN's structures and spins and tries no other charge, and r²SCAN takes HSE06's band edges.", "Across a series of dopants between the atoms in this crystal, r²SCAN, HSE06 and DD-RSH-CAM mostly agree on the trend of the levels that all three give as values. Among 16 dopants, 66 pairs of those levels have the same charges and lie at least 5% of the gap apart in some functional, and all three put 65 of these pairs in the same order. That leaves out any level that one of them doesn't settle, on which they may agree less. On whether a dopant can turn positive, negative, both or neither anywhere in the gap, they agree for 18 of the 18 whose stable charges all three give.", "The remaining notes are on the crystal's structure and ground state.", "At its size, the gap in r²SCAN is typically 20 to 40% too narrow, by our tests, and can be under half the real one."]}, "run_times": {"this_property": ["Our DFT code, r²SCAN single point (2 atoms, 6×6×6 k-mesh): 3 s on 4 vCPUs (AMD EPYC).", "Our DFT code, HSE06 single point with band energies (2 atoms, 7×7×7 k-mesh, bands at 1 k-point): 8 s on 16 vCPUs (AMD EPYC).", "Our DFT code, r²SCAN single point with band energies (2 atoms, 7×7×7 k-mesh, bands at 4 k-points): 4 s on 4 vCPUs (AMD EPYC).", "Our DFT code, r²SCAN DFPT Γ-point phonons, permittivity and Born charges with their ground state (2 atoms, 8×8×8 k-mesh, further k-points of its own for the field's response): 16 s on 4 vCPUs (Intel Xeon).", "pydefect, finite-size charge corrections, 74 runs: 2 to 3 s each on 4 vCPUs, summing to 2.7 min.", "Its runs, timed or not, include those on the perfect crystal, and the semilocal search for the defect's structures."]}}